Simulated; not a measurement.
{"material": "amorphous As₁₆In₈Te₇₆", "nominal_atomic_percent": {"As": 16.0, "In": 8.0, "Te": 76.0}, "how_its_cells_were_made": "A learned potential (a NEP) cooled 6 melts of about 100 atoms (starting temperature 1200 K) at 0.7 K/ps, under 0.3 GPa, and another, PET-MAD, annealed them. VASP, in r²SCAN+rVV10 without spin, then relaxed each glass's atoms and volume at 0 K. The melts were cooled under a load, which was chosen to bring six trial glasses near their measured densities. So fast a quench leaves more disorder than a real glass has, and the composition may really crystallise or unmix.", "cell": "Number 2 of 6. One cell's values scatter about the glass's.", "atoms_in_the_cell": {"As": 16, "In": 8, "Te": 76}, "structure": {"method": "A learned potential's quench, last relaxed in r²SCAN+rVV10 by our DFT code.", "cubic_cell_side_angstrom": 15.232, "positions_angstrom": {"As": [[3.68, 4.92, 4.09], [0.6, 8.43, 9.17], [6.08, 5.57, 9.98], [7.26, 12.8, 5.37], [1.56, 1.93, 12.37], [2.16, 2.33, 1.17], [9.39, 0.39, 4.07], [7.1, 9.05, 6.06], [7.24, 15.22, 15.19], [1.96, 8.81, 11.2], [12.89, 8.19, 11.74], [9.54, 7.7, 9.75], [10.66, 9.21, 11.41], [10.5, 1.73, 0.54], [8.22, 13.58, 3.22], [6.66, 6.86, 2.89]], "In": [[0.2, 3.49, 7.19], [0.33, 12.67, 2.16], [10.35, 0.5, 12.22], [14.88, 10.67, 5.9], [8.87, 11.62, 12.35], [9.72, 3.93, 10.84], [13.43, 1.33, 9.27], [8.37, 13.61, 9.13]], "Te": [[13.09, 8.37, 6.24], [10.77, 9.92, 6.23], [5.04, 4.28, 11.98], [10.66, 1.51, 9.39], [6.7, 10.18, 11.36], [8.65, 2.2, 2.35], [5.33, 3.11, 3.23], [12.76, 8.14, 14.46], [2.52, 13.0, 5.63], [11.85, 4.41, 13.14], [13.03, 7.67, 3.06], [12.13, 4.96, 4.67], [10.56, 4.82, 0.43], [13.4, 12.98, 5.41], [9.74, 14.41, 0.02], [7.66, 10.89, 8.87], [6.18, 6.59, 6.21], [3.68, 6.67, 0.8], [6.84, 9.44, 3.42], [3.43, 10.29, 3.33], [0.4, 14.49, 7.04], [6.52, 0.1, 10.31], [13.14, 4.04, 2.15], [0.46, 5.94, 5.9], [6.77, 11.02, 0.03], [0.83, 6.37, 1.41], [13.82, 13.97, 12.83], [6.76, 7.23, 0.24], [8.04, 6.41, 11.56], [3.18, 8.27, 5.73], [2.44, 3.98, 10.8], [6.56, 13.2, 13.53], [3.17, 13.61, 11.7], [1.37, 3.89, 3.28], [7.74, 1.47, 5.84], [10.42, 8.45, 2.95], [8.19, 2.2, 12.63], [9.15, 5.98, 3.41], [9.52, 13.33, 6.58], [0.9, 3.52, 14.44], [3.84, 0.74, 12.91], [4.23, 8.04, 10.11], [3.63, 9.55, 0.66], [4.48, 3.46, 0.61], [4.86, 10.12, 6.97], [14.8, 14.16, 9.74], [1.27, 10.76, 8.2], [9.6, 10.78, 15.01], [7.77, 4.7, 14.76], [1.85, 14.62, 3.55], [13.52, 1.53, 6.24], [8.62, 5.38, 6.97], [11.4, 5.87, 9.51], [12.68, 1.73, 13.24], [1.88, 12.54, 15.01], [7.46, 3.55, 8.75], [14.57, 3.84, 9.85], [9.78, 8.21, 13.88], [4.3, 14.05, 9.2], [12.63, 1.32, 2.11], [11.06, 2.94, 6.22], [12.83, 13.0, 1.47], [2.43, 1.8, 6.88], [10.62, 13.22, 10.93], [0.42, 8.42, 14.61], [4.19, 3.9, 6.5], [5.68, 14.86, 5.88], [11.65, 11.5, 3.74], [1.23, 6.65, 12.52], [12.3, 10.11, 8.81], [13.09, 11.49, 14.04], [0.59, 10.04, 3.23], [0.49, 14.89, 14.64], [14.03, 10.53, 11.37], [6.02, 14.41, 2.17], [2.44, 6.73, 8.09]]}}, "density": {"method": "The volume that VASP's r²SCAN+rVV10 gave after the learned potential's quench.", "known_error": "It was about 4% under the measured density in 32 chalcogenide glasses and films.", "g_per_cm3": 5.55}, "thermal_conductivity": {"method": "Calculated by the harmonic theory of Allen and Feldman, in r²SCAN+rVV10 without spin, by our plane-wave PAW DFT code. That relaxed the cell's atoms again at its volume, to 0.003 eV/Å, and found its force constants by perturbation theory, at 300 eV and Γ. They were interpolated to 4×4×4 wavevectors. The long-ranged forces of the Born charges are left out in this cell, and the levels there are smeared by 0.05 eV. A mode's diffusivity sums its couplings to the others by the heat flux, and we gave that sum's delta function a Gaussian's standard deviation of 0.27 meV, which is four spacings of the lower half of the modes. The modes have Bose–Einstein statistics, and the structure is frozen at every temperature. Anharmonicity, the long free paths of sound waves, any electrons' heat and a film's interfaces are left out.", "known_error": "It usually reads low, and it failed its check on changes. For about 35 chalcogenide glasses and films at room temperature, it gave a median of about 0.75 of the measured value, and 0.6 to 1.15 for eight in ten. Most bulk selenides read about 0.7, as did Ge₂Sb₂Te₅, the best-measured film, while one laboratory's films and two Te-rich glasses mostly read high. It followed the changes among bulk Ge–Ga–Se glasses, but among like tellurides it did worse than assuming none. Other temperatures are unchecked, and many such glasses soften or crystallise below 600 K.", "at_300_k_w_per_m_k": 0.13, "along_x_y_and_z_at_300_k_w_per_m_k": [0.118, 0.122, 0.151], "by_temperature_w_per_m_k": {"100 K": 0.124, "150 K": 0.128, "200 K": 0.129, "250 K": 0.13, "300 K": 0.13, "400 K": 0.131, "500 K": 0.131, "600 K": 0.131}, "notes_on_the_results": {"cautions": ["Its response to a field was very uneven, or off by over 10% by the program's estimate, so it was run again without the field."]}}, "run_times": ["r²SCAN+rVV10 relaxation, perturbation theory with a field and Allen–Feldman sums in our DFT code (100 atoms): 3,747 s on 16 vCPUs (AMD EPYC).", "r²SCAN+rVV10 relaxation, perturbation theory and Allen–Feldman sums in our DFT code (100 atoms): 3,197 s on 16 vCPUs (AMD EPYC)."]}